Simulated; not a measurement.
{"formula": "CN", "space_group": "Pnnm", "property": "refractive index and optical absorption", "method": {"name": "r²SCAN by independent particles, moved to HSE06's gap, without excitons, local fields, phonons or spin–orbit coupling", "program": "dft", "known_error": "In our tests on 54 crystals with direct gaps over 1.2 eV, it missed the refractive index measured below the gap by 3% on average, while Abbe numbers were about a quarter too high, and absorption near the edge was often only half the measured."}, "notes": ["Coordinates of k are in the reciprocal axes of the conventional cell.", "The remaining notes are on the crystal's structure and ground state.", "The gap in r²SCAN is typically 20 to 30% too narrow, by our tests."], "values": {"refractive_index_at_long_wavelengths": 2.16, "electronic_permittivity": 4.68, "refractive_index_at_589_nm": 2.19, "refractive_index_at_589_nm_by_polarisation": {"along a": 2.25, "along b": 2.12, "along c": 2.2}, "birefringence_at_long_wavelengths": 0.133, "birefringence_at_589_nm": 0.137, "abbe_number": 60, "onset_of_direct_absorption_at_1_per_μm_eV": 6.18, "onset_above_band_gap_eV": 0.97, "onset_of_direct_absorption_at_10_per_μm_eV": 6.57, "direct_absorption_at_589_nm_per_μm": 0, "efficiency_of_an_ideal_solar_cell_0.5_μm_thick_by_direct_absorption_percent": 0.0}, "measured": ["Measured on C2N2 (Pbca): refractive index 1.462 (film, at 670 nm, 100 K, two-laser interferometry)."], "structure": {"cell": {"a": 3.933, "b": 5.293, "c": 2.363}, "sites": [["C", "4g", 0.0493, 0.1458, 0], ["N", "4g", 0.2572, 0.6917, 0]], "relaxed_in": "r²SCAN", "starting_structure": "a calculated one from the Materials Cloud three-dimensional crystals database, as copied in the data set Massive Atomic Diversity"}, "ground_state": {"method": "r²SCAN", "program": "dft", "energy_above_hull_meV_per_atom": 404, "magnetic_order": "none"}, "notes_on_the_results": {"notes": ["Every transition is moved up by 1.10 eV, which makes the least direct gap 6.07 eV, as in HSE06. The band gap in HSE06 is 5.22 eV, and without phonons nothing is absorbed between the two.", "The transition across r²SCAN's least direct gap, at a point near k = (0.04, 0, 0), is allowed: its Kane energy 2|p|²/m is 1.5 eV, as a mean over polarisations (4.6 along a, 0.00 along b and 0.00 along c).", "Some polarisation reaches 1 per μm at 6.07 eV, and at 7.58 eV all of them do, a spread of 1.51 eV. By axis, it is first reached at 6.07 eV along a, 6.36 eV along b and 7.58 eV along c.", "Up to 13 eV, the mean ε₂, smoothed, has peaks of 5.4 at 7.9 eV and 5.1 at 8.6 eV.", "The onsets share the error of HSE06's gap. In our tests on crystals other than halides to which it gave 4 to 6 eV, HSE06 missed 14 measured band gaps by 0.4 eV on average, nearly always too narrow, and 28 edges of absorption by as much, either way."]}, "run_times": {"this_property": ["HSE06 single point with band energies (8 atoms, 108 k-points, bands at 7 k-points): 14 s on 16 vCPUs (AMD EPYC).", "r²SCAN single point with independent-particle optics, 2 runs (8 atoms, 320 k-points): 3 s (1 k-point for the optics, 12 empty bands) and 47 s (16 empty bands) on 4 vCPUs (AMD EPYC).", "Together these used 7.1 vCPU-minutes."]}}